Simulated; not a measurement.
{"formula": "ZrBeCd", "space_group": "Cmcm", "property": "relaxed structure and formation energy", "method": {"name": "r²SCAN", "program": "dft", "known_error": "On alloys and other crystals with few anions or none in our tests, it missed measured formation enthalpies by 0.05 eV per atom and volumes by 1.5% on average. Its competing phases and elements may have used any of our builds. Put on one zero, their energies agreed within 0.13 meV per atom in nine of ten, but about one magnetic run in fifty ended in another state."}, "notes": ["A learned potential took the relaxation's first steps, and DFT finished it. No distortion of lower symmetry was looked for, except any that an order of spins or orbitals brings, so the crystal may be unstable against one.", "The hull is built from a list of measured and predicted phases of these elements, in the same method. Most of those were relaxed by a learned potential and then loosely by DFT, which in a few left the potential's cell as it was.", "In our tests the cohesive energies of 22 transition metals missed by 0.4 eV per atom on average, and a compound carries its elements' errors in proportion.", "The states at the Fermi level are averaged over about 0.1 eV.", "The formation energy is relative to ω-Zr (lower in r²SCAN than its usual form), hcp Be and hcp Cd.", "Our list of phases has no other structure of this formula, so none was compared."], "structure": {"cell": {"a": 3.797, "b": 15.697, "c": 3.506}, "sites": [["Zr", "4c", 0, 0.0837, 0.25], ["Be", "4c", 0, 0.4623, 0.25], ["Cd", "4c", 0, 0.2981, 0.25]], "relaxed_in": "r²SCAN", "before_relaxation": {"source": "a calculated one from the Open Quantum Materials Database", "space_group": "Cmcm", "cell": {"a": 3.798, "b": 15.771, "c": 3.512}, "sites": [["Zr", "4c", 0, 0.083, 0.25], ["Be", "4c", 0, 0.4628, 0.25], ["Cd", "4c", 0, 0.299, 0.25]]}}, "values": {"formation_energy_eV_per_atom": -0.193, "energy_above_hull_meV_per_atom": 7, "cohesive_energy_eV_per_atom": 3.71, "band_gap_eV": 0.0, "states_at_fermi_level_per_eV_per_atom": 0.36, "unenhanced_sommerfeld_coefficient_mJ_per_K2_per_mol_of_atoms": 0.84, "density_g_per_cm3": 6.76, "volume_Å3_per_atom": 17.41, "magnetic_order": "none", "dimensions_of_bonding": 3, "is_polar": false, "nearest_neighbours_Å": {"Be–Be": 2.11, "Be–Cd": 2.58, "Zr–Be": 2.68}, "neighbours": {"Zr": "6 Be (4 at 2.68 and 2 at 2.69 Å), 4 Zr (2 at 3.16 and 2 at 3.51 Å) and 5 Cd (4 at 3.18 and 1 at 3.36 Å)", "Be": "2 Be at 2.11 Å (112° apart), 1 Cd at 2.58 Å and 6 Zr (4 at 2.68 and 2 at 2.69 Å)", "Cd": "1 Be at 2.58 Å, 4 Cd at 2.99 Å and 5 Zr (4 at 3.18 and 1 at 3.36 Å)"}, "lowest_mixture_of_other_formulas": [{"formula": "Zr2Be2Cd", "space_group": "Cmmm", "share_of_atoms": 0.614, "formation_energy_eV_per_atom": -0.217, "structure_is_from": "Alexandria"}, {"formula": "ZrCd3", "space_group": "P4/mmm", "share_of_atoms": 0.281, "formation_energy_eV_per_atom": -0.138}, {"formula": "ZrBe5", "space_group": "P6/mmm", "share_of_atoms": 0.105, "formation_energy_eV_per_atom": -0.262, "structure_is_from": "the Materials Project"}], "energy_above_that_mixture_meV_per_atom": 7}, "notes_on_the_results": {"notes": ["No lower state came from starting with parallel spins."]}, "run_times": {"relaxation_and_ground_state": ["The learned potential PET-MAD, first guess at the structure, which DFT may not use (6 atoms): 13 s on 4 vCPUs (Intel Xeon).", "r²SCAN single point, 5 runs (6 atoms): from 8 s (100 k-points, spin-polarised) to 20 s (320 k-points, spin-polarised, light settings) on 4 vCPUs (Intel Xeon), summing to 70 s.", "r²SCAN relaxation (6 atoms, 360 k-points, 10 steps): 27 s on 4 vCPUs (Intel Xeon).", "r²SCAN relaxation (6 atoms, 880 k-points, 5 steps): 16 s on 16 vCPUs (Intel Xeon).", "r²SCAN single point with band energies (6 atoms, 432 k-points, bands at 330 k-points): 8 s on 16 vCPUs (Intel Xeon).", "Together these used 14 vCPU-minutes."]}}